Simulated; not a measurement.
{"formula": "TaCoIr", "space_group": "P6_3/mmc", "property": "altermagnetism and spin splitting", "method": {"name": "r²SCAN", "program": "dft", "known_error": "Its classing of a given order agreed with a second analysis for all 137 antiferromagnets in our tests, so it is as sure as the calculated order and structure."}, "notes": ["In the calculated order, spins are opposed in all of the Co–Co pairs at 3.63 Å and in none at 4.24 Å. The real crystal's pattern can be another.", "The values leave out spin–orbit coupling.", "The remaining notes are on the crystal's structure and ground state.", "r²SCAN puts the magnetic metals Cr, Fe and Co too low in energy beside many of their compounds, so one that has been made can seem unstable, most of all where that element is among its competing phases.", "r²SCAN can give a metal moments that are too large, or that the real one lacks, and can choose the wrong order."], "structure": {"cell": {"a": 4.244, "c": 5.344}, "sites": [["Ta", "2c", "1/3", "2/3", 0.25], ["Co", "2d", "1/3", "2/3", 0.75], ["Ir", "2a", 0, 0, 0]], "relaxed_in": "r²SCAN", "starting_structure": "a calculated one from the Open Quantum Materials Database"}, "values": {"is_altermagnet": false, "largest_spin_moment_within_a_sphere_μB": 0.98}, "ground_state": {"method": "r²SCAN", "program": "dft", "energy_above_hull_meV_per_atom": 1, "magnetic_order": "antiferromagnetic"}, "notes_on_the_results": {"notes": ["It isn't an altermagnet, since an inversion takes one spin's atoms to the other's, which makes the two spins' bands the same at every k-point. None of the orders that were searched is one."]}}